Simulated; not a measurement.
{"formula": "K4ZnU3N8", "space_group": "R-3m", "property": "band gap", "method": {"name": "HSE06, without phonons or spin–orbit coupling, but for the values that name the coupling", "program": "dft", "known_error": "In our three tests on gaps that end in an empty f level, HSE06 without spin–orbit coupling lay 0 to 1.1 eV above the measured optical gap."}, "notes": ["Whether the gap is direct is left open, since the calculated cell is nearly 4 copies of a smaller one, whose bands it folds together.", "The change that spin–orbit coupling makes to the gap is from HSE06 made self-consistent with it.", "The remaining notes are on the crystal's structure and ground state.", "In our tests against measurement, r²SCAN bound U₂N₃ too strongly, by 0.12 to 0.15 eV per atom, though it had UN's formation energy right."], "values": {"band_gap_eV": 2.35, "gap_type": null, "least_direct_gap_eV": null, "band_gap_with_spin_orbit_eV": 2.14}, "structure": {"cell": {"a": 6.895, "c": 18.954}, "sites": [["K", "3a", 0, 0, 0], ["K", "9e", 0.5, 0, 0], ["Zn", "3b", 0, 0, 0.5], ["U", "9d", 0.5, 0, 0.5], ["N", "6c", 0, 0, 0.2219], ["N", "18h", 0.1526, 0.8474, 0.112]], "relaxed_in": "r²SCAN", "starting_structure": "a calculated one from the Alexandria database"}, "ground_state": {"method": "r²SCAN", "program": "dft", "energy_above_hull_meV_per_atom": 69, "band_gap_eV": 1.18, "band_gap_with_spin_orbit_eV": 0.99, "magnetic_order": "none"}, "run_times": {"this_property": ["HSE06 single point with band energies, 2 runs (16 atoms): 37 s (16 k-points, bands at 2 k-points) and 59 s (4×4×4 k-mesh, bands at 1 k-point) on 16 vCPUs (Intel Xeon).", "HSE06+SOC single point with band energies (16 atoms, 16 k-points, bands at 2 k-points): 2.2 min on 16 vCPUs (Intel Xeon).", "Together these used 61 vCPU-minutes."]}}